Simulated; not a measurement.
{"formula": "Zr5Cr", "space_group": "C2/m", "property": "magnetic ground state among collinear orders", "method": {"name": "r²SCAN", "program": "dft", "known_error": "On metals of V to Ni other than oxides and halides in our tests, it told rightly whether a magnet has a net moment or is an antiferromagnet in 82 of 96, made strong magnets' net moments 14% too large on average, and gave moments to 13 of 22 that have no magnetic order. Its competing phases and elements may have used any of our builds. Put on one zero, their energies agreed within 0.13 meV per atom in nine of ten, but about one magnetic run in fifty ended in another state."}, "notes": ["The moments are spins alone, and a site's is that within a sphere whose radius is about 0.4 of its atom's shortest bond.", "A label such as Zr3 counts that element's sites, in the structure's order.", "r²SCAN puts the magnetic metals Cr, Fe and Co too low in energy beside many of their compounds, so one that has been made can seem unstable, most of all where that element is among its competing phases.", "Plain r²SCAN's moments in the antiferromagnetic metals that we tested were about right where the measured ones are large, but 1 to 2 μB too high where those are about 2 μB or less. Plain r²SCAN also gives moments, small or large, to many metals that have no magnetic order."], "caution": "Some of these results are doubtful; see the notes after them.", "structure": {"cell": {"a": 11.139, "b": 3.384, "c": 7.483, "beta": 110.18}, "sites": [["Zr", "2a", 0, 0, 0], ["Zr", "4i", 0.3295, 0, 0.18], ["Zr", "4i", 0.3454, 0, 0.6515], ["Cr", "2c", 0, 0, 0.5]], "relaxed_in": "r²SCAN", "starting_structure": "a calculated one from the Alexandria database"}, "values": {"magnetic_order": "antiferromagnetic", "kind_of_order_is_decided_in_this_method": true, "net_moment_μB_per_formula_unit": 0.0, "site_moments_μB": {"Zr3": [0.19, -0.19], "Zr1": [0.39, -0.39], "Cr": [3.55, -3.55]}, "list_of_orders": [{"order": "the ground state's order (spins opposed in all of the Cr–Cr pairs at 3.38 Å, half at 5.82 Å and none at 7.48 Å)", "energy_meV_per_magnetic_atom": -144}, {"order": "spins opposed in all of the Cr–Cr pairs at 3.38 Å, half at 5.82 Å and all at 7.48 Å", "energy_meV_per_magnetic_atom": -137}, {"order": "spins opposed in half of the Cr–Cr pairs at 3.38 Å, 3/4 at 5.82 Å and all at 7.48 Å", "energy_meV_per_magnetic_atom": -73}, {"order": "spins opposed in none of the Cr–Cr pairs at 3.38 Å, none at 5.82 Å and all at 7.48 Å", "energy_meV_per_magnetic_atom": -16.5}, {"order": "parallel spins", "energy_meV_per_magnetic_atom": 0}]}, "ground_state": {"method": "r²SCAN", "program": "dft", "energy_above_hull_meV_per_atom": 116}, "notes_on_the_results": {"notes": ["By their coarse meshes of k-points, the list's energies can be several meV off.", "The crystal's relaxation began in space group Cm with 6 atoms in the primitive cell, and ended within 0.03 Å of the higher symmetry of space group C2/m.", "Spins are opposed in all of the Cr–Cr pairs at 3.38 Å. The spins form alternating (110) layers, 3.2 Å apart.", "This is the lowest state found from 15 collinear starts. The list's distances and energies, per Cr, are from rougher runs with fewer k-points, on one structure close to the final one. With the two compared states relaxed and with the full k-points, this state lies 99 meV per Cr below parallel spins. The list leaves out further states, from −12.3 up.", "In its magnetic order, a distortion strains the crystal by up to 0.3%, which is averaged out in the structure that is given."]}}